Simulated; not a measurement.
{"formula": "BaTb2ZnO5", "space_group": "Pnma", "property": "relaxed structure and formation energy", "method": {"name": "r²SCAN", "program": "our DFT code", "known_error": "On compounds of trivalent lanthanides with 4f in the core in our tests, it missed measured volumes by 1.5% and five formation enthalpies by 0.1 eV per atom on average. Its competing phases and elements may have used one too. Put on one zero, their energies agreed within 0.13 meV per atom in nine of ten, but about one magnetic run in fifty ended in another state."}, "notes": ["A learned potential took the relaxation's first steps, and DFT finished it. No distortion of lower symmetry was looked for, except any that an order of spins or orbitals brings, so the crystal may be unstable against one.", "The hull is built from a list of measured and predicted phases of these elements, in the same method. Most of those were relaxed by a learned potential and then loosely by DFT, which in a few left the potential's cell as it was.", "A label such as Tb1 counts that element's sites, in the structure's order.", "The formation energy is relative to bcc Ba, hcp Tb (taken without spin, though weak 5d moments would lower that metal by about 20 meV per atom in r²SCAN with 4f frozen), hcp Zn and O₂ molecules.", "Our list of phases has no other structure of this formula, so none was compared.", "Tb is calculated as trivalent, with its 4f electrons held in the core, so their moment and levels are left out. Its PAW file is pslibrary's, regenerated with an added f projector that was set by agreement with VASP.", "Holding 4f in the core leaves false steps in formation energy from one lanthanide to the next. In our tests against measurement, and relative to La₂O₃, the sesquioxides in plain r²SCAN are bound too weakly by 0.4 eV for each Pr, 0.25 for Nd and 0.1 for Sm, and too strongly by up to 0.1 for Tb to Er and 0.2 for Tm. Gd's and Lu's, with 4f in the valence, are 0.15 and 0.2 too weak on that scale. The steps are smaller in alloys. The energy above the hull mostly cancels these steps. A frozen 4f shell overstates the lanthanides' contraction. In our r²SCAN tests against measured cells, insulators' volumes were typically 2% too large with Pr or Nd and 1 to 2% too small with Dy to Tm, against 0.5% too large with Y, La or Lu. Tb's filled 4f level can really lie above the anions' bands, and narrow the gap greatly. Tb₂O₃'s measured optical gap is 3.8 eV (quoted by Gillen et al., arXiv:1208.0503), while in our test HSE06 gave 5.1 with Tb's 4f shell frozen.", "The gap in r²SCAN is usually too narrow, unless a real 4f level lies inside it."], "values": {"formation_energy_eV_per_atom": -3.174, "energy_above_hull_meV_per_atom": 0, "band_gap_eV": 3.6, "gap_is_direct": true, "least_direct_gap_eV": 3.6, "density_g_per_cm3": 7.94, "volume_Å3_per_atom": 13.96, "magnetic_order_without_4f_moments": "none", "dimensions_of_bonding": 3, "is_polar": false, "nearest_neighbours_Å": {"Zn–O": 1.97, "Tb–O": 2.3, "Ba–O": 2.7}, "neighbours": {"Ba": "11 O at 2.70 to 3.28 Å and 1 Zn at 3.20 Å", "Tb1 and Tb2": "7 O at 2.30 to 2.40 Å and 1 Zn at 2.82 to 3.05 Å", "Zn": "5 O (1 at 1.97, 2 at 2.03 and 2 at 2.12 Å) and 2 Tb at 2.82 and 3.05 Å [ZnO₅ square pyramid]", "O1": "1 Zn at 1.97 Å, 2 Tb at 2.34 and 2.40 Å and 3 Ba (1 at 2.70 and 2 at 2.86 Å)", "O2 and O3": "1 Zn at 2.03 to 2.12 Å, 3 Tb at 2.30 to 2.37 Å and 2 Ba at 2.89 to 3.28 Å"}, "shortest_distances_of_other_pairs_Å": {"Tb–Tb": 3.35, "Ba–Tb": 3.5, "Ba–Ba": 3.94}, "lowest_mixture_of_other_formulas": [{"formula": "Tb2O3", "space_group": "Ia-3", "share_of_atoms": 0.556, "formation_energy_eV_per_atom": -3.871, "structure_is_from": "the Materials Project"}, {"formula": "BaZnO2", "space_group": "P3_121", "share_of_atoms": 0.444, "formation_energy_eV_per_atom": -2.263, "structure_is_from": "the Materials Project"}], "energy_above_that_mixture_meV_per_atom": -18}, "measured": ["Measured at an unlisted temperature: a = 12.429 Å, b = 5.756 Å and c = 7.122 Å (Müller-Buschbaum and Möhr, Journal of the Less Common Metals, 1991; COD 2002570). The relaxed volume is 1.4% smaller. In the measured cell, the relaxed fractional coordinates put every atom within 0.04 Å of its measured place.", "Measured: volume 14.15 Å³/atom (diffraction)."], "structure": {"cell": {"a": 12.373, "b": 5.727, "c": 7.092}, "sites": [["Ba", "4c", 0.1, 0.25, 0.0768], ["Tb", "4c", 0.2077, 0.25, 0.6197], ["Tb", "4c", 0.4254, 0.25, 0.9], ["Zn", "4c", 0.3495, 0.25, 0.309], ["O", "4c", 0.3997, 0.25, 0.5727], ["O", "8d", 0.0657, 0.5037, 0.6665], ["O", "8d", 0.2248, 0.0022, 0.3572]], "relaxed_in": "r²SCAN", "before_relaxation": {"source": "a measured one from the Crystallography Open Database", "space_group": "Pnma", "cell": {"a": 12.429, "b": 5.756, "c": 7.122}, "sites": [["Ba", "4c", 0.0997, 0.25, 0.0761], ["Tb", "4c", 0.2076, 0.25, 0.6204], ["Tb", "4c", 0.4257, 0.25, 0.8984], ["Zn", "4c", 0.3499, 0.25, 0.3092], ["O", "4c", 0.4, 0.25, 0.568], ["O", "8d", 0.066, 0.502, 0.669], ["O", "8d", 0.224, 0.001, 0.357]]}}, "notes_on_the_results": {"notes": ["Through its 11 O, Ba shares faces with 2 Ba, 6 Tb and 3 Zn, edges with 3 Tb and 1 Zn, and corners with 6 Ba and 5 Tb. Through its 7 O, Tb1 shares faces with 3 Ba, 1 Tb and 1 Zn, edges with 1 Ba, 3 Tb and 2 Zn, and corners with 3 Ba and 4 Tb. Through its 7 O, Tb2 shares faces with 3 Ba and 1 Tb, edges with 2 Ba, 5 Tb and 1 Zn, and corners with 2 Ba and 5 Zn. Through its 5 O, Zn shares faces with 3 Ba and 1 Tb, edges with 1 Ba and 3 Tb, and corners with 5 Tb.", "The relaxed crystal is itself among the listed phases, one from the Materials Project, and the Materials Project or the COD lists a sample in its space group.", "No moments survive from a start with parallel spins.", "The band gap is direct, at Γ."]}, "run_times": {"relaxation_and_ground_state": ["The learned potential PET-OMat, first guess at the structure, which DFT may not use (36 atoms): 7 s on 4 vCPUs (Intel Xeon).", "Our DFT code, r²SCAN single point (36 atoms, 16 k-points, spin-polarised): 46 s on 4 vCPUs (AMD EPYC).", "Our DFT code, r²SCAN single point (36 atoms, 80 k-points): 18 s on 16 vCPUs (AMD EPYC).", "Our DFT code, r²SCAN relaxation (36 atoms, 16 k-points, 5 steps): 17 s on 16 vCPUs (AMD EPYC).", "Our DFT code, r²SCAN single point with band energies, 3 runs (36 atoms, 16 k-points): from 14 s (bands at 15 k-points) to 35 s (bands at 58 k-points) on 16 vCPUs (AMD EPYC), summing to 64 s.", "Our DFT code, r²SCAN single point with band energies (36 atoms, 16 k-points, bands at 6 k-points): 23 s on 4 vCPUs (AMD EPYC).", "Together these used 31 vCPU-minutes."]}}